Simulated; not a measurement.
{"formula": "Cr3Co5", "space_group": "Cmmm", "property": "optical response and colour of a metal", "method": {"name": "r²SCAN", "program": "dft", "known_error": "In our tests on 21 metals, its reflectance near 633 nm missed the measured one by 4 percentage points in the median, but by 19 to 28 in copper, TiN and AuAl₂, and in an earlier test by 38 in VN."}, "notes": ["The spectrum is that of independent particles, without local fields or spin–orbit coupling. The free electrons' damping isn't calculated, but taken as 0.1 eV. The transitions between bands are smeared by 0.1 eV, and their lifetimes, which would smooth peaks and dips, are left out.", "A reflectance is a flat surface's at normal incidence, and the colour is that of its mirror reflection in daylight. They and ε are means over polarisations. The film is free-standing and has that mean ε, and the sunlight is AM1.5G. The sphere is far smaller than the wavelength, and a value for a range is a mean over photon energy.", "These are the figures of the magnetic order that is given, and can change much with that order. The plasma energy and colour can be far off if the moments are false.", "The lowest plasmon is taken as the first energy at which ε₁ rises through zero with an ε₂ under 2, or under 5 if that zero is sharp. The strongest peak of energy loss can lie far higher. Over 8 eV ε₁ often grazes zero, so the plasmon can be many eV wide, and another zero could have counted. Its energy hasn't been tested against measurement.", "The remaining notes are on the crystal's structure and ground state.", "r²SCAN puts the magnetic metals Cr, Fe and Co too low in energy beside many of their compounds, so one that has been made can seem unstable, most of all where that element is among its competing phases.", "r²SCAN can give a metal moments that are too large, or that the real one lacks, and can choose the wrong order.", "r²SCAN's large moments on Cr made several metals' volumes over 5% too large in our tests."], "structure": {"cell": {"a": 7.007, "b": 7.46, "c": 3.557}, "sites": [["Cr", "2a", 0, 0, 0], ["Cr", "4h", 0.245, 0, 0.5], ["Co", "2b", 0.5, 0, 0], ["Co", "4e", 0.25, 0.25, 0], ["Co", "4j", 0, 0.2636, 0.5]], "relaxed_in": "r²SCAN", "starting_structure": "a calculated one from the Alexandria database"}, "values": {"unscreened_plasma_energy_of_free_electrons_eV": 3.04, "least_unscreened_plasma_energy_over_polarisations_eV": 2.68, "polarisation_of_plasmon_and_onset": "along c", "lowest_plasmon_eV": 12.87, "interband_onset_eV": null, "reflectance_percent": {"450 nm": 63, "550 nm": 60, "633 nm": 61, "650 nm": 61}, "permittivity_at_633_nm": {"ε1": 1.5, "ε2": 32}, "interband_ε2": {"0.5 eV": 72, "0.75 eV": 58, "1 eV": 47, "1.25 eV": 44, "1.5 eV": 40, "2 eV": 32, "3 eV": 21, "5 eV": 7.0}, "colour_CIELAB": {"L*": 82, "a*": 1, "b*": -2, "C*": 3}, "sunlight_absorbed_by_an_opaque_piece_percent": 37, "daylight_through_a_10_nm_film_percent": 13, "width_of_hyperbolic_range_eV": 0.0, "absorption_of_a_small_sphere_in_water_um2_per_um3": {"400 to 700 nm": 9.4, "700 to 1350 nm": 3.3}, "mean_interband_ε2_from_800_to_2500_nm": 51}, "ground_state": {"method": "r²SCAN", "program": "dft", "energy_above_hull_meV_per_atom": 173, "magnetic_order": "ferrimagnetic"}, "notes_on_the_results": {"notes": ["The free electrons' plasma energy is 3.04 eV (3.1 along a, 2.7 along b and 3.3 along c). The plasmon is given for light polarised along c, where the crystal conducts best. That polarisation's ε₁ first rises through zero at 0.47 eV, but with an ε₂ of 70 that is too damped to count as a plasmon. The lowest zero that is sharp, or has little loss, is the plasmon at 12.87 eV.", "For light polarised along c, the ε₂ of the transitions between bands is already over 1 at 0.3 eV, the lowest energy that is looked at, so no onset is given. A clear window, in which it stays under 1 just above the plasmon, is looked for only where the plasmon lies under 5 eV.", "At 633 nm, by axis, ε is 3.6 + 32i along a, −1.8 + 32i along b and 2.8 + 33i along c. Depending on the polarisation, it reflects 60% along a, 62% along b and 60% along c, a contrast of 2 points.", "The absorption of a small sphere of it in water has no strong, clear peak between 0.5 and 5 eV, but rises to 73 μm² per μm³ by 5 eV. The sphere's plasmon needs ε₁ near −3.5 and a small ε₂.", "From 1.48 eV to 2.46 eV, ε₁ is negative for one polarisation and positive for another, and that is the widest of several such stretches. But to count as hyperbolic it has to be larger in size than ε₂ in both, and no such range is 0.05 eV wide. Within that stretch it comes nearest at 2.15 eV, where ε is 3.7 + 32i along a, −3.3 + 29i along b and 0.14 + 32i along c."]}, "run_times": {"this_property": ["r²SCAN single point with independent-particle optics (8 atoms, 882 k-points, 441-point k-mesh for the optics, 137 bands, k·p interpolation between the k-points, spin-polarised): 58 s on 16 vCPUs (AMD EPYC)."]}}